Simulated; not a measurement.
{"formula": "C5H6AgClN2O4", "space_group": "P-1", "property": "Bader charges", "method": {"name": "r²SCAN+rVV10, with Bader's analysis of the density", "program": "our DFT code", "known_error": "In our tests on over 100 crystals, our DFT code's and VASP's mean charges of an element differed by 0.01 e in the median, and by about 0.3 e at most, in perchlorates, where our DFT code's match a calculation with all the electrons."}, "notes": ["Sites are numbered by element in the order of the structure's list, and are given only where an element's atoms differ by 0.05 e or more.", "A Bader charge is not an oxidation state: in a salt it's usually smaller, and in an alloy it also counts how the atoms share the space.", "Our own script averages the atoms' charges, and gives any maximum of the density on a bond between two like atoms of a non-metal or metalloid to those atoms.", "The remaining notes are on the crystal's structure and ground state.", "r²SCAN+rVV10 puts Cu's and Ag's filled d levels too high, so such a compound's gap is typically 0.6 to 1.1 eV too narrow, and can close."], "structure": {"cell": {"a": 4.991, "b": 8.864, "c": 9.461, "alpha": 93.17, "beta": 97.54, "gamma": 100.96}, "sites": [["Ag", "1a", 0, 0, 0], ["Ag", "1h", 0.5, 0.5, 0.5], ["C", "2i", 0.0312, 0.1967, 0.3619], ["C", "2i", 0.0272, 0.3895, 0.1942], ["C", "2i", 0.1155, 0.2567, 0.2377], ["C", "2i", 0.1439, 0.5467, 0.7275], ["C", "2i", 0.1398, 0.7321, 0.5659], ["O", "2i", 0.1664, 0.7992, 0.1898], ["O", "2i", 0.3991, 0.056, 0.8424], ["O", "2i", 0.4267, 0.2395, 0.6691], ["O", "2i", 0.4832, 0.6763, 0.084], ["N", "2i", 0.2306, 0.6064, 0.6098], ["N", "2i", 0.274, 0.1843, 0.1565], ["H", "2i", 0.0967, 0.0949, 0.4009], ["H", "2i", 0.0925, 0.4423, 0.1006], ["H", "2i", 0.2147, 0.4438, 0.759], ["H", "2i", 0.2071, 0.7751, 0.4688], ["H", "2i", 0.3776, 0.2522, 0.0896], ["H", "2i", 0.397, 0.1205, 0.2098], ["Cl", "2i", 0.4557, 0.7942, 0.1911]], "relaxed_in": "r²SCAN+rVV10", "starting_structure": "a measured one from the Crystallography Open Database"}, "values": {"mean_charges_e": {"Ag": 0.65, "C": 0.29, "O": -1.05, "N": -1.27, "H": 0.23, "Cl": 3.27}, "charges_of_unlike_sites_e": {"Ag1": 0.69, "Ag2": 0.6, "C1": 0.0, "C2": -0.01, "C3": 0.41, "C4": 0.52, "C5": 0.52, "N1": -1.31, "N2": -1.23, "H1": 0.08, "H2": 0.1, "H3": 0.13, "H4": 0.11, "H5": 0.48, "H6": 0.46}, "mean_basin_volumes_Å3": {"Ag": 21.0, "C": 9.9, "O": 16.5, "N": 12.6, "H": 5.3, "Cl": 5.5}}, "ground_state": {"method": "r²SCAN+rVV10", "program": "our DFT code", "energy_above_hull_meV_per_atom": 631, "magnetic_order": "none"}, "run_times": {"this_property": ["Our DFT code, r²SCAN+rVV10 single point with Bader charges (38 atoms, 108 k-points): 26 s on 16 vCPUs (AMD EPYC)."]}}